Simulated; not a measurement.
{"formula": "Mo6GaGe", "space_group": "Pm-3", "property": "relaxed structure and formation energy", "method": {"name": "r²SCAN", "program": "dft", "known_error": "On alloys and other crystals with few anions or none in our tests, it missed measured formation enthalpies by 0.05 eV per atom and volumes by 1.5% on average. Its competing phases and elements may have used one too. Put on one zero, their energies agreed within 0.13 meV per atom in nine of ten, but about one magnetic run in fifty ended in another state."}, "notes": ["A learned potential took the relaxation's first steps, and DFT finished it. No distortion of lower symmetry was looked for, except any that an order of spins or orbitals brings, so the crystal may be unstable against one.", "The hull is built from a list of measured and predicted phases of these elements, in the same method. Most of those were relaxed by a learned potential and then loosely by DFT, which in a few left the potential's cell as it was.", "In our tests the cohesive energies of 22 transition metals missed by 0.4 eV per atom on average, and a compound carries its elements' errors in proportion.", "The states at the Fermi level are averaged over about 0.1 eV.", "The formation energy is relative to bcc Mo, α-Ga and diamond Ge.", "Our list of phases has no other structure of this formula, so none was compared."], "values": {"formation_energy_eV_per_atom": -0.181, "energy_above_hull_meV_per_atom": 0, "cohesive_energy_eV_per_atom": 5.24, "band_gap_eV": 0.0, "states_at_fermi_level_per_eV_per_atom": 0.5, "unenhanced_sommerfeld_coefficient_mJ_per_K2_per_mol_of_atoms": 1.17, "density_g_per_cm3": 9.91, "volume_Å3_per_atom": 15.04, "magnetic_order": "none", "dimensions_of_bonding": 3, "is_polar": false, "nearest_neighbours_Å": {"Mo–Mo": 2.47, "Mo–Ga": 2.76, "Mo–Ge": 2.76}, "neighbours": {"Mo": "10 Mo (2 at 2.47 and 8 at 3.02 Å), 2 Ge at 2.76 Å and 2 Ga at 2.76 Å", "Ga": "12 Mo at 2.76 Å [icosahedron]", "Ge": "12 Mo at 2.76 Å [icosahedron]"}, "lowest_mixture_of_other_formulas": [{"formula": "Mo3Ga", "space_group": "Pm-3n", "share_of_atoms": 0.5, "formation_energy_eV_per_atom": -0.187, "structure_is_from": "the Materials Project"}, {"formula": "Mo3Ge", "space_group": "Pm-3n", "share_of_atoms": 0.5, "formation_energy_eV_per_atom": -0.155, "structure_is_from": "the Materials Project"}], "energy_above_that_mixture_meV_per_atom": -10}, "structure": {"cell": {"a": 4.937}, "sites": [["Mo", "6f", 0.2502, 0, 0.5], ["Ga", "1a", 0, 0, 0], ["Ge", "1b", 0.5, 0.5, 0.5]], "relaxed_in": "r²SCAN", "before_relaxation": {"source": "a calculated one from the Open Quantum Materials Database", "space_group": "Pm-3", "cell": {"a": 4.969}, "sites": [["Mo", "6f", 0.2501, 0, 0.5], ["Ga", "1a", 0, 0, 0], ["Ge", "1b", 0.5, 0.5, 0.5]]}}, "notes_on_the_results": {"notes": ["The relaxed crystal is itself among the listed phases, one from OQMD.", "No lower state came from starting with parallel spins."]}, "run_times": {"relaxation_and_ground_state": ["The learned potential PET-MAD, first guess at the structure, which DFT may not use (8 atoms): 21 s on 4 vCPUs (AMD EPYC).", "r²SCAN single point, 5 runs (8 atoms): from 6 s (250 k-points, light settings) to 11 s (5×5×5 k-mesh, spin-polarised) on 4 vCPUs (AMD EPYC), summing to 43 s.", "r²SCAN relaxation (8 atoms, 432 k-points, 5 steps): 13 s on 4 vCPUs (AMD EPYC).", "r²SCAN single point with band energies (8 atoms, 432 k-points, bands at 139 k-points): 16 s on 4 vCPUs (AMD EPYC).", "Together these used 6.2 vCPU-minutes."]}}